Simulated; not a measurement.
{"property": "capture of carriers at a defect's level", "host": "monoclinic HfO₂", "formula": "HfO2", "space_group": "P2_1/c", "defect": "Sr on a site of Hf", "symbol": "Sr_Hf", "level": "(0/-1)", "method": "Every value is calculated by DFT, and not measured, in our plane-wave PAW DFT code. Each is under its method's name: the screened hybrid HSE06; DD-r²SCAN, which is r²SCAN with a share of 1/ε∞ = 0.22 of unscreened exact exchange; the middle-range hybrid HISS; or plain r²SCAN, whose gap is too narrow. The cell has 144 sites, on r²SCAN's lattice, with one mean-value k-point and smooth cutoffs centred on 510 eV (HSE06 and HISS) and 540 eV (DD-r²SCAN and r²SCAN). Each charge's start came from a search of many sites, shapes and spins in r²SCAN and HSE06, on an earlier build. HSE06 relaxed those starts. To find two states that a downhill path joins, one charge's structure is then given the other charge and relaxed. Each method relaxed both states at those spins, and followed each along the line through the minima, with closed shells kept unpolarised. Lower electronic states were searched for at both minima's structures, and not at the other points. The points take a looser SCF tolerance than the default, which moved a test's energy by under 0.2 meV. Where the carrier leaves its orbital on the defect, the difference of the two curves is extended as a straight line. Levels have Kumagai and Oba's correction (Phys. Rev. B 89, 195205), and count from that method's own band edges. The ions beyond the cell are added, as a second vibration that a point charge displaces, to the relaxation energies, Huang–Rhys factors, light, barriers and cross-sections. Cross-sections follow Alkauskas, Yan and Van de Walle (Phys. Rev. B 90, 075202), on each method's anharmonic curves. All take HSE06's electron–phonon coupling with the bands within 26 meV of the edge, uncorrected for the cell's charge, and a point charge's Sommerfeld factor at HSE06's harmonic mean mass. That analysis is by our own code. There is no spin–orbit coupling, dispersion term, vibrational entropy or narrowing of the gap by vibrations.", "lab_check": {"result": "This kind missed most of the marks that were set before it was compared with measurements. Only its levels passed. The figures are HSE06's, mostly for Si, Ge and GaN, and no gate oxide or silicon nitride was checked.", "levels": "Passed in HSE06 and DD-r²SCAN, and missed in the other two. 55 of 57 were found, and missed by 0.13 eV on average (10% of the gap), and by up to 0.67. DD-r²SCAN's missed by 0.13, HISS's by 0.18 and r²SCAN's by 0.28. Differences within a host missed by 0.14 eV, which is 90% of their mean size, though those over 0.2 eV had the right sign in 93% of pairs. The only three in oxides (Ga₂O₃ and ZnO) were all about 0.4 eV too shallow (34 to 71% of their depth). HSE06's gaps of GaN and AlN are 8% too narrow, and the other hybrids' 5 to 16% too wide. Oxides' gaps may be further off.", "relaxation_energies": "Missed. 20 were too large by 0.17 eV on average (53% of the measured mean), as an offset and not a factor, and the other hybrids' were larger still. In GaN about 0.07 eV of that comes from how the measured ones are defined. Changes within a host were good to 28%, and those over 0.1 eV had the right sign in 96% of pairs. Ten phonon energies were 37% too low, largely as they leave out the ions beyond the cell.", "light": "Missed. All 16 energies were too low, by 0.45 eV on average (17%; DD-r²SCAN's missed by 12% and HISS's by 11%) and by up to 1.3 in ZnO, though changes over 0.2 eV within a host all had the right sign. Ten widths in GaN were within 11% on average, but their order was unreliable.", "cross_sections": "Missed badly. 30 of 44 got a value. The 16 that release under three times their relaxation energy were off by a median factor of 10, and by up to 10⁵. The other 14 were off by a median factor of about 6,000, and by up to 10¹⁰ or more, nearly all too low, as were all 7 at attractive centres.", "barriers": "Missed. The cross-sections' own had a value for only 11, which missed by 0.02 eV on average, or as much as their size. Of the 16 classical barriers on the curves, 8 were under 0.1 eV, and the rest were 0.12 to 2.3 eV. So a high barrier or a small cross-section here doesn't show that the real capture is slow."}, "known_error": "A random sample, of 69 levels of 25 defects, was repeated in HSE06 in a cell about twice as large, at one k-point. In gaps over 2 eV the levels moved by 0.3% of the gap on average, the relaxation energies by 1.5% of their mean and the barriers by 5% of theirs. In narrower gaps those were 1.3%, 7% and 27%, the last mostly in a few cases. Cross-sections typically moved under twofold, but at worst by over 10⁵ (in Ge). By the later, fuller set of those repeats, about one in nine distances between the minima, and one in seven Huang–Rhys factors, moved by 10% or more. Searching 26 crossings in all coordinates changed their barriers by about 20% of their mean, and lowered 5 by over 0.1 eV. In a small cell, VASP's HSE06 repeated 172 sums of the two relaxation energies to 0.3% of their mean in the wider gaps, and to 0.5% in the narrower. In one more it ended in another electronic state, and was 55% higher. A barrier that rests on an extended curve is rough. Searching 61 defects again, with three times the random moves, found a lower state at 7 of their 183 stable charges (4%).", "definitions": "Q is the mass-weighted distance along the straight line from the higher charge's minimum (x = 0) to the lower's (x = 1). A charge's relaxation energy is its energy at the other's structure above its own minimum. Its phonon energy is from the cell's curvature along Q about that minimum, and its Huang–Rhys factor counts the phonons in its relaxation. A barrier on the curves is the least classical energy at which the two states meet, with the carrier at its band's edge. Tunnelling or a crossing off the line can make a real activation energy far lower, and a repulsive centre's field adds to it. Marcus's is (released − λ)²/4λ, for the mean relaxation energy λ, where the two are within twofold. A capture is inverted if it releases more than the final charge's relaxation energy. Light's energies are vertical ones, between the level and that band's edge. They're given where they lie in the gap and both charges keep the carrier on the defect, and don't show that it glows. A width is at half height, for a Gaussian. It takes one vibration along the line for all those in the cell, and so is narrower than they would give wherever soft and stiff ones both take part. A cross-section is for direct capture by many phonons alone, into one final structure, and is the coefficient over √(3kT/m), with the density-of-states mass. It leaves out capture through excited or hydrogen-like states, other vibrations, Auger capture and light, so a real one can be far larger. The carrier is taken to be in its band, though many oxides trap holes by themselves. A host's atom between the sites, with an empty site beside it, has sometimes just swung aside by about 1 Å, with its bonds whole. A small v is a vacancy.", "notes_with_values_in_HSE06_unless_they_name_another_method": ["In this host HSE06 traps a hole with no defect, about 0.11 eV from its band's edge. So a defect binds one only by as much as its level is deeper than that.", "Some of these results are doubtful; see the notes after them."], "band_gap_eV": {"HSE06": 5.72, "DD-r²SCAN": 6.58, "HISS": 6.58, "r²SCAN": 4.59}, "level_above_valence_band_eV": {"HSE06": 1.7, "DD-r²SCAN": 1.97, "HISS": 2.25, "r²SCAN": 0.56}, "distance_between_the_minima_u½Å": {"HSE06": 6.72, "DD-r²SCAN": 6.66, "HISS": 6.43, "r²SCAN": 8.73}, "longest_move_of_an_atom_Å": {"HSE06": 1.1, "DD-r²SCAN": 1.1, "HISS": 1.1, "r²SCAN": 1.6}, "part_of_each_relaxation_energy_from_ions_beyond_the_cell_eV": 0.28, "states": [{"charge": 0, "net_spin_μB": 0, "structure_in_HSE06": "One O lies between the sites, with 1 O at 1.45 Å, 2 Hf at 2.08 to 2.78 Å and 1 Sr at 2.58 Å. One Sr lies on a 7-fold site of Hf, with 7 O at 2.27 to 2.58 Å. A 3-fold site of O is empty, 1.52 Å from the O and 1.85 Å from the Sr. Those two atoms are 2.58 Å apart.", "relaxation_is_a_rough_one_from_an_extended_curve_in": "HSE06, DD-r²SCAN, HISS and r²SCAN", "relaxation_energy_eV": {"HSE06": 2.65, "DD-r²SCAN": 2.82, "HISS": 3.36, "r²SCAN": 3.28}, "phonon_energy_meV": {"HSE06": 72, "DD-r²SCAN": 72, "HISS": 80, "r²SCAN": 50}, "Huang_Rhys_factor": {"HSE06": 36.0, "DD-r²SCAN": 39.0, "HISS": 42.0, "r²SCAN": 63.0}}, {"charge": -1, "net_spin_μB": 1, "structure_in_HSE06": "One Sr lies on a 7-fold site of Hf, with 7 O at 2.27 to 2.47 Å.", "relaxation_energy_eV": {"HSE06": 4.07, "DD-r²SCAN": 4.3, "HISS": 4.38, "r²SCAN": 4.12}, "phonon_energy_meV": {"HSE06": 42, "DD-r²SCAN": 42, "HISS": 41, "r²SCAN": 35}, "Huang_Rhys_factor": {"HSE06": 93.0, "DD-r²SCAN": 99.0, "HISS": 100.0, "r²SCAN": 110.0}}], "electron_capture": {"reaction": "Sr_Hf(0) + e⁻ → Sr_Hf(-1)", "centre": "neutral", "energy_released_eV": {"HSE06": 4.02, "DD-r²SCAN": 4.61, "HISS": 4.32, "r²SCAN": 4.03}, "barrier_rests_on_an_extended_curve_in": "HSE06, DD-r²SCAN, HISS and r²SCAN", "barrier_on_the_curves_eV": {"HSE06": 0.02, "DD-r²SCAN": 0.0, "HISS": 0.03, "r²SCAN": 0.01}, "Marcus's_barrier_eV": {"HSE06": 0.03, "DD-r²SCAN": 0.08, "HISS": 0.01, "r²SCAN": 0.01}, "emitted_light_eV": {"DD-r²SCAN": 0.31}, "no_cross_section": "No usable electron–phonon coupling was obtained."}, "hole_capture": {"reaction": "Sr_Hf(-1) + h⁺ → Sr_Hf(0)", "centre": "attractive", "energy_released_eV": {"HSE06": 1.7, "DD-r²SCAN": 1.97, "HISS": 2.25, "r²SCAN": 0.56}, "barrier_rests_on_an_extended_curve_in": "HSE06 and DD-r²SCAN", "Marcus's_barrier_eV": {"HSE06": 0.21, "DD-r²SCAN": 0.18, "HISS": 0.17, "r²SCAN": 0.67}, "absorbed_light_that_frees_the_carrier_eV": {"DD-r²SCAN": 6.27}, "doubts_on_the_cross_section": "The coupling along the line is very weak, as it is where symmetry forbids it, so other vibrations, or a band just past the edge, may carry the capture. The coupling was taken at a minimum beyond the stretch over which the curves follow one orbital, so it may be another orbital's. An attractive centre often captures much faster through its hydrogen-like states.", "direct_multiphonon_cross_section_at_300_K_cm²": {"HSE06": "under 1e-24", "DD-r²SCAN": 2.1e-24, "HISS": "under 1e-24"}, "in_HSE06": {"coupling_eV_per_u½Å": 0.0003, "coupling_taken_at": "Sr_Hf(0)", "Sommerfeld_factor_at_300_K": 15.0}}, "agreement_between_methods": {"the_level_lies": {"in the gap's lower half": "HSE06, DD-r²SCAN, HISS and r²SCAN"}, "the_lower_barrier_on_the_curves_is": {"the electron's": "HSE06, DD-r²SCAN, HISS and r²SCAN"}, "the_electron's_capture_is": {"not inverted": "HSE06, HISS and r²SCAN", "inverted": "DD-r²SCAN"}, "the_hole's_capture_is": {"not inverted": "HSE06, DD-r²SCAN, HISS and r²SCAN"}, "range_of_λ_among_the_hybrids_as_percent_of_its_mean": 14}, "atoms_in_HSE06": {"orbital_that_takes_the_carrier": "By Löwdin's projections at x = 0.5 and one k-point, which can make like atoms differ, it has 42% on O1 (mostly p), 28% on O2 (mostly p) and 11% on O11 (mostly p), and 3% on the half of the atoms that is furthest from the defect.", "bonds_and_near_distances_that_change_most_Å_from_0_to_-1": ["O1–O2 1.446 → 2.717", "Hf2–O1 3.251 → 2.105", "O1–O11 2.61 → 2.17", "Hf3–O1 2.777 → 3.176", "O1–Sr1 2.583 → 2.341", "Hf4–O2 2.214 → 2.031", "Hf5–O4 2.314 → 2.133"], "columns": "atom | place at x = 0, in Å from the defect's middle | move to x = 1, in Å | moments at x = 0 and 1, in μB | Bader charges likewise", "nearest_atoms": ["O1 | 0.18 -1.25 0.16 | 0.46 0.90 0.42 | 0.00 0.46 | -0.69 -1.07", "Sr1 | -0.89 1.07 -0.24 | -0.08 0.08 0.03 | 0.00 0.01 | 1.60 1.59", "O2 | 0.14 -2.33 -0.80 | 0.07 -0.20 -0.18 | 0.00 0.00 | -0.79 -1.36", "Hf1 | 2.08 -1.42 -0.68 | -0.15 0.00 0.07 | 0.00 0.02 | 2.72 2.77", "O3 | 0.23 2.91 -0.97 | 0.00 0.01 -0.01 | 0.00 0.00 | -1.35 -1.35", "O4 | 2.79 -0.24 0.93 | 0.31 -0.04 0.06 | 0.00 0.00 | -1.43 -1.42", "O5 | -1.81 -0.40 -1.77 | 0.00 0.02 0.02 | 0.00 0.00 | -1.39 -1.40", "Hf2 | 1.51 0.93 2.18 | 0.00 -0.04 -0.13 | 0.00 -0.01 | 2.71 2.75", "O6 | -0.16 1.91 1.86 | 0.01 0.06 0.03 | 0.00 0.00 | -1.35 -1.35", "O7 | -2.29 -0.43 1.07 | 0.00 -0.01 0.00 | 0.00 0.00 | -1.38 -1.38", "O8 | -2.21 2.35 -1.92 | -0.03 0.04 -0.02 | 0.00 0.00 | -1.40 -1.40", "O9 | -2.66 2.42 0.89 | -0.04 0.03 0.02 | 0.00 0.00 | -1.40 -1.41", "O10 | 1.06 -0.56 -2.34 | -0.04 0.03 0.03 | 0.00 0.02 | -1.39 -1.38", "O11 | 0.29 -0.64 2.70 | -0.09 0.00 -0.01 | 0.00 0.42 | -1.36 -1.09", "Hf3 | -1.41 -1.77 2.38 | -0.11 -0.04 0.02 | 0.00 0.00 | 2.78 2.76", "Hf4 | -1.09 -4.05 -0.14 | 0.08 0.10 -0.06 | 0.00 0.00 | 2.77 2.76", "Hf5 | 3.66 -1.78 2.42 | 0.03 0.02 -0.01 | 0.00 0.00 | 2.77 2.76"]}, "curves_in_HSE06": {"columns": "x | Q in u½Å | the cell's energy in eV above its own minimum, of Sr_Hf(0) | of Sr_Hf(-1). Brackets mark a point that the curve leaves out, as one charge's electrons are changing their state there or before it, and a dash one that wasn't obtained.", "points": ["-0.25 | -1.70 | 2.656 | –", "-0.20 | -1.33 | 1.446 | (5.580)", "-0.14 | -0.94 | 0.634 | (4.727)", "-0.09 | -0.60 | 0.227 | (4.265)", "0.00 | 0.00 | 0.000 | (3.790)", "0.10 | 0.67 | 0.197 | 2.910", "0.20 | 1.34 | 0.649 | 1.956", "0.30 | 2.02 | 1.191 | 1.319", "0.40 | 2.69 | 1.702 | 0.955", "0.50 | 3.36 | 2.100 | 0.772", "0.60 | 4.03 | 2.345 | 0.675", "0.70 | 4.70 | 2.427 | 0.524", "0.80 | 5.38 | 2.373 | 0.281", "0.90 | 6.05 | (2.248) | 0.080", "1.00 | 6.72 | (2.164) | 0.000", "1.14 | 7.64 | (2.373) | 0.205", "1.23 | 8.25 | (2.828) | 0.646", "1.32 | 8.85 | (3.653) | 1.454", "1.40 | 9.41 | (4.878) | 2.663"]}, "host_crystal": {"primitive_cell_Å": ["5.1136 0.0000 -0.0068", "0.0000 5.1816 0.0000", "-0.8647 0.0000 5.2237"], "supercell_matrix": [[-1, 2, -1], [1, 2, 1], [2, -1, -1]], "nearest_image_Å": 12.4, "means_over_directions_in_r²SCAN": {"optical_permittivity": 4.55, "static_permittivity": 17.6, "mean_longitudinal_optical_phonon_meV": 83}, "masses_of_one_band_and_valley_in_HSE06": {"electron": {"density_of_states": 1.6, "harmonic_mean": 1.3}, "hole": {"density_of_states": 3.1, "harmonic_mean": 2.7}}}, "notes_on_the_results": {"notes_with_values_in_HSE06_unless_they_name_another_method": ["This Sr_Hf(-1) lies 0.35 eV above the lowest that was found at that charge, and so is metastable. The level between the two charges' lowest states is at 1.35 eV from the valence band's edge.", "Sr_Hf(-1) is never the lowest charge (a negative U), by at least 0.12 eV: 0 and -2 are equal at 1.23 eV from the valence band's edge.", "In HSE06, DD-r²SCAN, HISS and r²SCAN the carrier changes its orbital on the defect between the minima. The curves keep to one orbital, so barriers beyond that change are less sure.", "In HSE06 and HISS a curve has a hump between the minima, so the straight line is a poor path, and its barriers, phonon energies and cross-sections may be far off.", "In DD-r²SCAN and r²SCAN an atom moves by over 0.6 Å, so one straight vibration describes the change only roughly.", "In r²SCAN an atom ended over 0.25 Å from its start, so the values are for another structure than HSE06's."]}, "run_times": ["HSE06 relaxation and search for lower electronic states in our DFT code, 4 runs (144 atoms): 31 to 62 s each on one H200.", "HSE06 in our DFT code: both charges' relaxations, the points of both curves, and the searches for lower electronic states (144 atoms): 320 s on one H200.", "HSE06 relaxation of the perfect supercell, and band edges in the primitive cell, in our DFT code (144 atoms): 19 s on one H200.", "HSE06 electron–phonon couplings with the band edges in our DFT code (144 atoms): 63 s on one H200.", "DD-r²SCAN in our DFT code: both charges' relaxations, the points of both curves, and the searches for lower electronic states (144 atoms): 458 s on one H100.", "DD-r²SCAN relaxation of the perfect supercell, and band edges in the primitive cell, in our DFT code (144 atoms): 17 s on one H200.", "HISS in our DFT code: both charges' relaxations, the points of both curves, and the searches for lower electronic states (144 atoms): 471 s on one H200.", "HISS relaxation of the perfect supercell, and band edges in the primitive cell, in our DFT code (144 atoms): 49 s on one H200.", "r²SCAN in our DFT code: both charges' relaxations, the points of both curves, and the searches for lower electronic states (144 atoms): 2,044 s on 32 vCPUs (Intel Xeon).", "r²SCAN relaxation of the perfect supercell, and band edges in the primitive cell, in our DFT code (144 atoms): 20 s on 32 vCPUs (AMD EPYC)."]}